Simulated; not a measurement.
{"formula": "BiSnSbO6", "space_group": "P312", "property": "point defect", "of": {"defect": "F on O's site"}, "method": {"name": "r²SCAN supercell at one k-point, searched from several starting structures in PBEsol, corrected for its size, and set against HSE06's band edges", "program": "VASP 6.6.1, with our DFT code for the band edges and the permittivity, and pydefect 0.10.1 for the correction"}, "notes": ["Charges from +1 to −1 were calculated, in a supercell of 72 atoms whose images lie 9.9 Å apart. There, at one mean-value k-point, away from Γ, VASP relaxed eleven defect structures with PBEsol, and then, with r²SCAN, the best at each charge that the defect held. A relaxation stops, often at its first step in the second functional, once it is predicted to gain under 4 meV more in the first or 8 meV in the second, and that gain is counted. One that runs out of steps may have up to 50 meV left. The size correction (after Kumagai and Oba) uses a static permittivity of 23 to 25 by axis.", "Only the nearest neighbours are listed, so longer bonds may be left out. In such a compound of Bi, HSE06's gap may be too wide as well as too narrow, and the levels' depths err with it. The edges' error also passes into the formation energies of charged states, and of those with a shallow or localised carrier.", "The remaining notes are on the crystal's structure and ground state.", "With spin–orbit coupling a gap in r²SCAN is usually too narrow, so it needn't be nearer the real one than the gap without."], "caution": "Some of these results are doubtful; see the notes after them.", "structure": {"cell": {"a": 5.357, "c": 4.965}, "sites": [["Bi", "1a", 0, 0, 0], ["Sn", "1d", "1/3", "2/3", 0.5], ["Sb", "1f", "2/3", "1/3", 0.5], ["O", "6l", 0.3697, 0.01, 0.2791]], "relaxed_in": "r²SCAN", "starting_structure": "a calculated one, made by putting other elements into a structure from the Materials Project or the Crystallography Open Database and relaxing it with the learned potential PET-OMat"}, "values": {"host_band_gap_eV": 3.45, "stable_charges": null, "transition_levels": [{"charges": "+1/0", "above_valence_band_eV": null, "below_conduction_band_eV": null}, {"charges": "0/-1", "above_valence_band_eV": null, "below_conduction_band_eV": null}], "formation_energy_with_fermi_level_at_valence_band_top_eV": {"+1": -1.32, "0": null, "-1": 4.08}, "formation_energy_with_fermi_level_in_mid_gap_eV": null, "growth_for_these_energies": {"favours_the_defect": "most", "chemical_potentials_from_elements_at_0_K_eV": {"F": -3.37, "O": -2.04}, "in_equilibrium_with": ["the phases into which the crystal would decompose, in its place", "solid BiSbO₄ from the Materials Project", "solid Sb₂O₃ from the Materials Project", "solid Bi₇O₅F₁₁ from the Materials Project", "solid BiSb₃O₈ from our own calculations"]}, "unpaired_electrons": {"+1": 0, "0": 1, "-1": 0}}, "ground_state": {"method": "r²SCAN", "program": "our DFT code", "energy_above_hull_meV_per_atom": 30, "magnetic_order": "none"}, "notes_on_the_results": {"notes": ["Aligned by the mean electrostatic potential, HSE06's valence-band top lies 0.48 eV below r²SCAN's, and its conduction-band bottom 0.21 eV above r²SCAN's, whose gap is 2.76 eV with the supercell's settings. These values leave out spin–orbit coupling, which narrows the ground state's gap by 0.39 eV. Unless it is said below, a deep level stays put while those edges move, so its depth changes by that edge's shift.", "At a charge of +1, it has 1 Sb at 2.12 Å, 1 Sn at 2.19 Å, 1 O at 2.59 Å and 1 Bi at 2.60 Å, where O had 1 Sb at 1.99 Å, 1 Sn at 2.07 Å, 1 Bi at 2.40 Å and 1 O at 2.63 Å. At a charge of −1, it has 1 Sn at 2.07 Å and 1 Bi at 2.38 Å, where O had 1 Sb at 1.99 Å, 1 Sn at 2.07 Å and 1 Bi at 2.40 Å (of which 1 Sb is now 2.76 Å away), and lies 0.9 Å off the site. At a charge of 0 the defect has the localised electron. 31% of its orbital is on one Sb, with 45% in all on four O and 6% on one F nearby. The Sb's 5 bonds to O, of 1.97 Å, lengthen by between 0.02 and 0.12 Å, and its bond to F, of 2.12 Å, lengthens by 0.36 Å.", "These energies put the crystal 30 meV per atom above its competing phases of other formulas, which is within the functional's error, so it is taken as level with them, which narrows the chemical potentials' range or fixes them.", "The following capture's numbers are only for information, and aren't settled, since the energy of one of its two charges isn't. At a charge of 0 the defect can capture a hole from the valence-band top, which frees 2.65 eV. The atoms then move, by 3.1 amu^½ Å in mass-weighted distance, and give 1.55 eV to phonons, so the emission peaks at 1.10 eV. Of that relaxation, 0.32 eV is the correction for the cell's size, mostly for the ions' polarisation beyond it. The motion and its forces are only those within the cell. By the forces that set off that motion, the phonons' mean energy is 54 meV, and so the Huang–Rhys factor is 29. That makes the band 0.68 eV wide at half its height in the cold, and 0.77 eV at 300 K. The two states' parabolas cross 0.19 eV up, which is the classical barrier to capture without light. Any error in HSE06's gap passes into these energies.", "At a charge of 0 the electron is loosely trapped. In our tests such ones came out up to 1.1 eV deeper than in HSE06, so that charge's energy and levels aren't settled. That charge may be the lowest in mid-gap, so the energy there isn't settled.", "These numbers aren't settled, and are only for information. The charges that came out stable are +1, 0 and −1. With the Fermi level at the valence-band top, the formation energy came out at 1.33 eV at a charge of 0. A localised carrier's energy is from an orbital of the distorted cell without it, and moves with its band edge from r²SCAN to HSE06. Counted from the valence-band top, the runs put the level (+1/0) at 2.65 eV and the level (0/−1) at 2.75 eV. In mid-gap the formation energy came out at 0.41 eV.", "F₂ and O₂ are taken as no richer than at 1000 K and 1 bar, and all else is at 0 K. With the Fermi level less than 1.32 eV above the valence-band top its energy is below zero, so it would form until it had pushed the Fermi level back.", "Another form of this crystal is 1 meV per atom lower, so this one may be unstable to a distortion that this supercell can't hold.", "The remaining notes are on the crystal's structure and ground state.", "Without spin–orbit coupling, a wide gap in r²SCAN of an oxide of Bi is typically within about 10% of the measured edge of absorption."], "on_the_method": {"known_error": "Twenty donors' levels were 0.15 eV from measured ones on average, but the seven deeper than 0.1 eV were 0.4 off and the worst 1.4; formation energies were 0.5 eV off for Schottky and Frenkel pairs, nearly all in halides, and a like calculation of neutral oxygen vacancies was 0.8 eV off."}}, "run_times": {"this_property": ["Our DFT code, r²SCAN single point (9 atoms, 96 k-points): 7 s on 4 vCPUs (AMD EPYC).", "Our DFT code, HSE06 single point with band energies (9 atoms, 96 k-points, bands at 2 k-points): 46 s on 16 vCPUs (Intel Xeon).", "Our DFT code, r²SCAN single point with band energies (9 atoms, 150 k-points, bands at 4 k-points): 14 s on 4 vCPUs (Intel Xeon).", "Our DFT code, r²SCAN DFPT Γ-point phonons, permittivity and Born charges with their ground state (9 atoms, 96 k-points, further k-points of its own for the field's response): 39 s on 16 vCPUs (Intel Xeon).", "pydefect, finite-size charge corrections, 14 runs: 2 to 4 s each on 4 vCPUs (AMD EPYC), summing to 46 s.", "Its runs, timed or not, include those on the perfect crystal, and any on an element, but not those behind its hull of competing phases."]}}